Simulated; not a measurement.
{"formula": "CsLi2UBr6", "space_group": "C2/c", "property": "Bader charges", "method": {"name": "r²SCAN+U (U = 1 eV on uranium), with Bader's analysis of the density", "program": "our DFT code", "known_error": "In our tests on over 100 crystals, our DFT code's and VASP's mean charges of an element differed by 0.01 e in the median, and by about 0.3 e at most, in perchlorates, where our DFT code's match a calculation with all the electrons."}, "notes": ["A Bader charge is not an oxidation state: in a salt it's usually smaller, and in an alloy it also counts how the atoms share the space.", "Our own script averages the atoms' charges, and gives any maximum of the density on a bond between two like atoms of a non-metal or metalloid to those atoms.", "The values leave out spin–orbit coupling.", "The remaining notes are on the crystal's structure and ground state.", "The ground state's moments on uranium are the spins alone, without the orbital moments that spin–orbit coupling brings. The real moments on uranium, and their order, may be quite different, or they may vanish.", "In our tests on UO₂, CeO₂ and CeF₃, the gap in r²SCAN+U was about 1 to 3 eV too narrow (against the measured gaps in Chen and Kaltsoyannis, J. Phys. Chem. C 126, 11426, 2022; Lukens et al., Chemical Science, 2023; and Itoh et al., Journal of Luminescence, 2009).", "With spin–orbit coupling a gap in r²SCAN+U is usually too narrow, so it needn't be nearer the real one than the gap without.", "r²SCAN+U can choose the wrong magnetic order, or give one to a crystal that really has none."], "caution": "The crystal's structure or ground state is in some doubt; see the notes after the results.", "structure": {"cell": {"a": 14.165, "b": 13.883, "c": 8.674, "beta": 112.03}, "sites": [["Cs", "4e", 0, 0.0921, 0.25], ["Li", "8f", 0.196, 0.433, 0.1155], ["U", "4e", 0, 0.7116, 0.25], ["Br", "8f", 0.0761, 0.3031, 0.1073], ["Br", "8f", 0.126, 0.128, 0.708], ["Br", "8f", 0.1669, 0.4302, 0.7997]], "relaxed_in": "r²SCAN+U (U = 1 eV on uranium)", "starting_structure": "a calculated one from the Alexandria database"}, "values": {"mean_charges_e": {"Cs": 0.87, "Li": 0.9, "U": 2.04, "Br": -0.79}, "mean_basin_volumes_Å3": {"Cs": 40.1, "Li": 4.1, "U": 23.4, "Br": 45.2}}, "ground_state": {"method": "r²SCAN+U", "program": "our DFT code", "energy_above_hull_meV_per_atom": 67, "magnetic_order": "ferromagnetic", "kind_of_order_is_decided_in_this_method": false}, "notes_on_the_results": {"notes": ["The basins leave out 13% of the cell, where the density is under 0.001 electrons per bohr³.", "The remaining notes are on the crystal's structure and ground state.", "The magnetic order is undecided, since the lowest states are too close to rank with confidence."]}, "run_times": {"this_property": ["Our DFT code, r²SCAN+U single point with Bader charges (20 atoms, 60 k-points, spin-polarised): 83 s on 16 vCPUs (Intel Xeon)."]}}